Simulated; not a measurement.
{"formula": "Ag8AuZn2", "space_group": "C2/m", "property": "orbital make-up of the electronic states", "method": {"name": "r²SCAN, with Löwdin's projections of the states", "program": "our DFT code", "known_error": "In our tests on 61 crystals, our DFT code and VASP agreed within 0.05 eV on a centre and 1 point on a share nine times in ten, but another choice of orbitals often changes a share by 10 to 60% of itself, and typically moves a centre by 0.1 eV, or by 0.3 for an early metal's d and 0.7 for a metal's p."}, "notes": ["Our DFT code projects the states on free atoms' orbitals, made orthogonal by Löwdin's method, and our own script averages over energy, so counts and shares are approximate.", "A shell's centre is the mean energy of the middle 80% of its filled states, over all its element's atoms, and its marks are the means around their 10% and 90% points. Its count includes its share of the bonds, so a formally empty shell has one too.", "In our tests against measurement (in arXiv:1505.05245 and arXiv:2007.11150), r²SCAN put the d states of Zn and Cd 1.6 to 3.2 eV too high.", "Energies are from the Fermi level, and states are counted down to −12 eV, or −17 for Zn 3d. A shell may have gaps between its marks, so its centre is a mean and needn't be a level. Weight in a distant band can pull a mark far out, and the centre too.", "Densities of states are of both spins, and are converged to about 5%, except beside narrow peaks and in dips. Those at the Fermi level are averaged over about 0.1 eV, so beside a steep edge they take in its tail.", "These states are calculated without spin–orbit coupling, which would split Au 5d."], "caution": "Some of these results are doubtful; see the notes after them.", "values": {"filled_shells": {"Ag 4d": {"electrons_per_atom": 9.9, "centre_eV": -4.92, "lower_mark_eV": -6.3, "upper_mark_eV": -3.5}, "Au 5d": {"electrons_per_atom": 9.8, "centre_eV": -4.66, "lower_mark_eV": -6.4, "upper_mark_eV": -3.2}, "Zn 3d": {"electrons_per_atom": 10.0, "centre_eV": -7.69, "lower_mark_eV": -7.8, "upper_mark_eV": -7.0}}, "states_at_the_fermi_level_per_eV_per_atom": 0.25, "mean_states_per_eV_per_atom_in_ranges_from_the_fermi_level": {"−1.5 to 0 eV": 0.26, "−0.3 to 0 eV": 0.25, "0 to 0.3 eV": 0.26, "0 to 1.5 eV": 0.25}, "shares_at_the_fermi_level_percent": {"Ag 4d": 11, "Au 5d": 2, "the rest": 87}, "states_at_the_fermi_level_per_eV_per_atom_of_its_element": {"Ag 4d": 0.036, "Au 5d": 0.056, "Zn 3d": 0.004}}, "structure": {"cell": {"a": 14.647, "b": 4.031, "c": 6.474, "beta": 105.76}, "sites": [["Ag", "4i", 0.0906, 0, 0.4492], ["Ag", "4i", 0.1832, 0, 0.9099], ["Ag", "4i", 0.2716, 0, 0.3655], ["Ag", "4i", 0.4539, 0, 0.269], ["Au", "2a", 0, 0, 0], ["Zn", "4i", 0.3642, 0, 0.8208]], "relaxed_in": "r²SCAN", "starting_structure": "a calculated one from the Alexandria database"}, "ground_state": {"method": "r²SCAN", "program": "our DFT code", "energy_above_hull_meV_per_atom": 21, "magnetic_order": "none"}, "notes_on_the_results": {"notes": ["Within 1.5 eV of the Fermi level the density of states, per eV and atom and averaged over about 0.1 eV, is highest (0.28) at −0.50 eV. Within 1.5 eV of the Fermi level it is lowest (0.23) at +1.00 eV.", "The rest of the states lies in shells that aren't named, such as most elements' outer s, or in no orbital, as between the atoms. At the Fermi level it is so large that the named shells are a poor description. Most metals' empty p shells aren't projected on, so their neighbours' counts and shares take in part of that weight."]}, "run_times": {"this_property": ["Our DFT code, r²SCAN single point with density of states (11 atoms, 486 k-points, 3,179-point k-mesh for the density of states): 84 s on 16 vCPUs (AMD EPYC)."]}}